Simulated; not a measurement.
{"formula": "W4Mn", "space_group": "I4/m", "property": "orbital make-up of the electronic states", "method": {"name": "r²SCAN, with Löwdin's projections of the states", "program": "our DFT code", "known_error": "In our tests on 61 crystals, our DFT code and VASP agreed within 0.05 eV on a centre and 1 point on a share nine times in ten, but another choice of orbitals often changes a share by 10 to 60% of itself, and typically moves a centre by 0.1 eV, or by 0.3 for an early metal's d and 0.7 for a metal's p."}, "notes": ["Our DFT code projects the states on free atoms' orbitals, made orthogonal by Löwdin's method, and our own script averages over energy, so counts and shares are approximate.", "A shell's centre is the mean energy of the middle 80% of its filled states, over all its element's atoms, and its marks are the means around their 10% and 90% points. Its count includes its share of the bonds, so a formally empty shell has one too.", "Energies are from the Fermi level, and states are counted down to −12 eV, or −17 for W 5d. A shell may have gaps between its marks, so its centre is a mean and needn't be a level. Weight in a distant band can pull a mark far out, and the centre too.", "Densities of states are of both spins, and are converged to about 5%, except beside narrow peaks and in dips. Those at the Fermi level are averaged over about 0.1 eV, so beside a steep edge they take in its tail.", "The rest of the states lies in shells that aren't named, such as most elements' outer s, or in no orbital, as between the atoms. Most metals' empty p shells aren't projected on, so their neighbours' counts and shares take in part of that weight.", "These states are calculated without spin–orbit coupling, which would split W 5d.", "The remaining notes are on the crystal's structure and ground state.", "r²SCAN can give a metal moments that are too large, or that the real one lacks, and can choose the wrong order."], "structure": {"cell": {"a": 6.965, "c": 3.164}, "sites": [["W", "8h", 0.1994, 0.3963, 0], ["Mn", "2a", 0, 0, 0]], "relaxed_in": "r²SCAN", "starting_structure": "a calculated one from the Alexandria database"}, "values": {"filled_shells": {"W 5d": {"electrons_per_atom": 5.0, "centre_eV": -2.82, "lower_mark_eV": -5.1, "upper_mark_eV": -0.8}, "Mn 3d": {"electrons_per_atom": 5.6, "centre_eV": -2.42, "lower_mark_eV": -4.3, "upper_mark_eV": -0.6}}, "states_at_the_fermi_level_per_eV_per_atom": 0.87, "mean_states_per_eV_per_atom_in_ranges_from_the_fermi_level": {"−1.5 to 0 eV": 0.87, "−0.3 to 0 eV": 0.97, "0 to 0.3 eV": 0.58, "0 to 1.5 eV": 0.57}, "shares_at_the_fermi_level_percent": {"W 5d": 62, "Mn 3d": 23, "the rest": 14}, "states_at_the_fermi_level_per_eV_per_atom_of_its_element": {"W 5d": 0.68, "Mn 3d": 1.02}}, "ground_state": {"method": "r²SCAN", "program": "our DFT code", "energy_above_hull_meV_per_atom": 136, "magnetic_order": "antiferromagnetic"}, "notes_on_the_results": {"notes": ["Within 1.5 eV of the Fermi level the density of states, per eV and atom and averaged over about 0.1 eV, is highest (1.21) at the lower end of that range. Within 1.5 eV of the Fermi level it is lowest (0.39) at +0.40 eV."]}, "run_times": {"this_property": ["Our DFT code, r²SCAN single point with density of states (10 atoms, 275 k-points, 2,100-point k-mesh for the density of states, spin-polarised): 38 s on 16 vCPUs (Intel Xeon)."]}}